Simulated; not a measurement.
{"formula": "Sr2AgMoO6", "space_group": "P2_1/c", "property": "refractive index and optical absorption", "method": {"name": "r²SCAN by independent particles, moved to HSE06's gap, without excitons, local fields, phonons or spin–orbit coupling", "program": "dft", "known_error": "We have no test on magnets, and in our tests on 54 other crystals with direct gaps over 1.2 eV, it missed the refractive index measured below the gap by 3% on average."}, "notes": ["The onsets share the error of HSE06's gap. We have no test on such magnets, and in our tests on 44 magnetic insulators of 3d metals HSE06 missed the measured gap by 0.7 eV on average.", "The remaining notes are on the crystal's structure and ground state.", "r²SCAN can choose the wrong magnetic order, or give one to a crystal that really has none."], "caution": "Some of these results are doubtful; see the notes after them.", "structure": {"cell": {"a": 5.785, "b": 5.99, "c": 9.704, "beta": 126.38}, "sites": [["Ag", "2a", 0, 0, 0], ["Sr", "4e", 0.2399, 0.0531, 0.749], ["Mo", "2d", 0.5, 0, 0.5], ["O", "4e", 0.1905, 0.1763, 0.4604], ["O", "4e", 0.2792, 0.7359, 0.4515], ["O", "4e", 0.3463, 0.0309, 0.2606]], "relaxed_in": "r²SCAN", "starting_structure": "a calculated one from the Alexandria database"}, "values": {"refractive_index_at_long_wavelengths": 2.92, "electronic_permittivity": 8.52, "refractive_index_at_589_nm": 1.8, "refractive_index_at_589_nm_by_polarisation": {"at 26° from c": 1.67, "along b": 1.93, "at 11° from a": 1.88}, "birefringence_at_long_wavelengths": 0.482, "birefringence_at_589_nm": 0.26, "abbe_number": null, "onset_of_direct_absorption_at_1_per_μm_eV": 1.52, "onset_above_band_gap_eV": 0.16, "onset_of_direct_absorption_at_10_per_μm_eV": 1.59, "direct_absorption_at_589_nm_per_μm": 38, "efficiency_of_an_ideal_solar_cell_0.5_μm_thick_by_direct_absorption_percent": 27.7}, "ground_state": {"method": "r²SCAN", "program": "dft", "energy_above_hull_meV_per_atom": 90, "magnetic_order": "antiferromagnetic"}, "notes_on_the_results": {"notes": ["Every transition is moved up by 1.17 eV, which makes the least direct gap 1.46 eV, as in HSE06. The band gap in HSE06 is 1.36 eV, and without phonons nothing is absorbed between the two.", "The transition across r²SCAN's least direct gap is forbidden or nearly so: its Kane energy 2|p|²/m is under 0.01 eV. No transition at that point up to 3.0 eV higher has a mean Kane energy of 1 eV.", "The polarisations' onsets lie close together: their spread, from where one reaches 1 per μm to where all do, is 0.04 eV.", "Up to 8 eV, the mean ε₂, smoothed by 0.1 eV, has peaks of 17 at 1.8 eV, 6.2 at 2.8 eV, 3.3 at 3.8 eV and 8.1 at 5.4 eV.", "Light of 589 nm lies above the direct gap, so the index there is the real part of a complex one, which we haven't tested and which can change fast with the wavelength. The mean index doesn't rise from 656 nm to 486, where it is 2.96 and 2.54, so it has no Abbe number.", "Sunlight (AM1.5G) offers 34.4 mA/cm² above the band gap of 1.36 eV, of which a film 500 nm thick on a mirror, with no reflection at its front, absorbs 28.5 by direct transitions. With only the radiative loss of a perfect absorber with that gap, a film's efficiency would be 27.7%. That is as uncertain as the absorption near the edge.", "The shift exceeds the gap that it corrects, so the strength of the absorption near the edge is uncertain. Where that absorption is strong, the index is uncertain too, even at long wavelengths. In a magnet one shift for all transitions is crude, and those within an ion's own shell, which colour many such crystals, are missing.", "The remaining notes are on the crystal's structure and ground state.", "Without a U, the gap in r²SCAN of a compound with moments on an open d shell can be several times too narrow."]}, "run_times": {"this_property": ["HSE06 single point with band energies (40 atoms, 18 k-points, bands at 11 k-points, spin-polarised): 88 s on 32 vCPUs (AMD EPYC).", "r²SCAN single point with independent-particle optics (40 atoms, 180 k-points, 355 bands, k·p interpolation between the k-points, spin-polarised): 5.5 min on 16 vCPUs (AMD EPYC).", "r²SCAN single point with independent-particle optics (40 atoms, 180 k-points, 1 k-point for the optics, 106 empty bands, spin-polarised): 1.9 min on 16 vCPUs (AMD EPYC).", "Together these used 2.8 vCPU-hours."]}}